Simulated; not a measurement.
{"formula": "NaInP2O7", "space_group": "P2_1/c", "property": "Bader charges", "method": {"name": "r²SCAN, with Bader's analysis of the density", "program": "our DFT code", "known_error": "In our tests on over 100 crystals, our DFT code's and VASP's mean charges of an element differed by 0.01 e in the median, and by about 0.3 e at most, in perchlorates, where our DFT code's match a calculation with all the electrons."}, "notes": ["Sites are numbered by element in the order of the structure's list, and are given only where an element's atoms differ by 0.05 e or more.", "A Bader charge is not an oxidation state: in a salt it's usually smaller, and in an alloy it also counts how the atoms share the space.", "Our own script averages the atoms' charges, and gives any maximum of the density on a bond between two like atoms of a non-metal or metalloid to those atoms.", "The remaining notes are on the crystal's structure and ground state.", "The gap in r²SCAN is typically 20 to 30% too narrow, by our tests."], "values": {"mean_charges_e": {"Na": 0.91, "In": 2.14, "P": 3.88, "O": -1.55}, "charges_of_unlike_sites_e": {"O1": -1.54, "O2": -1.53, "O3": -1.53, "O4": -1.53, "O5": -1.54, "O6": -1.62, "O7": -1.54}, "mean_basin_volumes_Å3": {"Na": 9.4, "In": 11.2, "P": 2.8, "O": 16.2}}, "structure": {"cell": {"a": 7.51, "b": 8.166, "c": 9.863, "beta": 112.19}, "sites": [["Na", "4e", 0.2163, 0.0199, 0.215], ["In", "4e", 0.2458, 0.0037, 0.7498], ["P", "4e", 0.1727, 0.7169, 0.9532], ["P", "4e", 0.4253, 0.2481, 0.0386], ["O", "4e", 0.0405, 0.5881, 0.8573], ["O", "4e", 0.1237, 0.609, 0.3937], ["O", "4e", 0.2, 0.7134, 0.1138], ["O", "4e", 0.3216, 0.2246, 0.8747], ["O", "4e", 0.3233, 0.1284, 0.5954], ["O", "4e", 0.371, 0.6661, 0.9356], ["O", "4e", 0.4686, 0.0885, 0.1259]], "relaxed_in": "r²SCAN", "starting_structure": "a measured one from the Crystallography Open Database"}, "ground_state": {"method": "r²SCAN", "program": "our DFT code", "energy_above_hull_meV_per_atom": 0, "magnetic_order": "none"}, "run_times": {"this_property": ["Our DFT code, r²SCAN single point with Bader charges (44 atoms, 72 k-points): 39 s on 16 vCPUs (AMD EPYC)."]}}